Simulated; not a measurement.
{"formula": "Fe2Rh5ZnB2", "space_group": "P4/mbm", "property": "magnetocrystalline anisotropy and orbital moments", "method": {"name": "r²SCAN with spin–orbit coupling, in the projected form, by second variation, summed by tetrahedra, without the spins' canting", "program": "dft", "known_error": "On 20 ferromagnetic metals in our tests, given their measured structures and orders, it had the measured easy direction for 16 and the anisotropy constant within a factor of two for 10, but another order can reverse its sign. r²SCAN has no unique form for spins that can tilt. On 60 random magnets with small cells, in the DFT code but with smearing, older PAW data and coarser k-meshes, the spin–orbit part in its multicollinear form, which we trust less, differed from the projected form's by a median of 21%, and had the other sign for 6."}, "notes": ["The anisotropy is for 0 K, and includes the dipolar energy. We haven't tested the orbital moments against measurements.", "An element's sites are numbered as they come in the structure.", "The remaining notes are on the crystal's structure and ground state.", "r²SCAN puts the magnetic metals Cr, Fe and Co too low in energy beside many of their compounds, so one that has been made can seem unstable, most of all where that element is among its competing phases.", "r²SCAN can give a metal moments that are too large, or that the real one lacks, and can choose the wrong order."], "structure": {"cell": {"a": 9.214, "c": 2.871}, "sites": [["Fe", "4g", 0.1771, 0.6771, 0], ["Rh", "2c", 0, 0.5, 0.5], ["Rh", "8j", 0.0719, 0.2147, 0.5], ["Zn", "2a", 0, 0, 0], ["B", "4g", 0.3716, 0.8716, 0]], "relaxed_in": "r²SCAN", "starting_structure": "a calculated one from the Alexandria database"}, "values": {"anisotropy_constant_MJ_per_m3": -0.35, "anisotropy_energy_meV_per_magnetic_atom": -0.13, "easy_plane_at_right_angles_to": "c", "direction_is_clear_of_the_k_point_error": true, "field_that_turns_it_out_of_the_plane_T": 1.0, "spin_magnetisation_T": 0.84, "orbital_moments_μB": {"spins along c": {"Fe": 0.059, "Rh1": 0.018, "Rh2": 0.027}, "spins along a": {"Fe": 0.073, "Rh1": 0.018, "Rh2": 0.023}}}, "ground_state": {"method": "r²SCAN", "program": "dft", "energy_above_hull_meV_per_atom": 30, "magnetic_order": "ferromagnetic"}, "notes_on_the_results": {"notes": ["Spin–orbit coupling is added to the collinear state by second variation. In r²SCAN the spin moments within atomic spheres are Fe 3.51, Rh1 0.43, Rh2 0.38, B −0.04 μB. The magnetic atoms are taken to be those of Fe.", "The spins lie in the plane at right angles to c. Along c they cost 0.131 meV per magnetic atom more, so K = −0.345 MJ/m³, to within about 0.059 from the k-points and how they are summed.", "In meV per magnetic atom, the energy along a less that along c is made of −0.160 from spin–orbit coupling in second variation with smearing, −0.027 from removing the smearing and +0.056 from the dipolar fields between the atoms (without a sample's shape). Half the change in each element's spin–orbit energy is Fe −0.180, Rh +0.022, Zn +0.000, B +0.000. That splits what two elements cause together equally between them, and would add up to the first part if second order were exact.", "Orbital moments are means over a site's atoms, projected on orthogonalised (Löwdin) atomic orbitals, in second variation, and positive where parallel to the atom's spin.", "As a magnet it has no easy axis, and so no magnetic hardness.", "The dipolar part is summed over the spin density of the run without spin–orbit coupling. It leaves out each atom's field on itself, taking an atom to be all the points that lie nearest to it. With touching spheres as the atoms, it would be +0.053 meV per magnetic atom, in place of +0.056.", "In its projected form, r²SCAN sees the spin density only along the direction that is being tested, so a tilt of the spins away from that direction has no exchange field. Symmetry lets the spins cant when they lie along some of these directions. The projected form leaves out the energy of that canting, which can exceed the whole anisotropy, and reverse its sign.", "The finest k-mesh has 1,296 points. The directions' energies are summed on it by tetrahedra, which have no smearing but converge more slowly with the k-mesh. The density, the spin and orbital moments and the elements' shares have a Gaussian smearing of 0.1 eV. The PAW data and the cutoff, of 561 eV, are the defaults of the DFT code."]}, "run_times": {"this_property": ["r²SCAN single point (20 atoms, 162 k-points, spin-polarised): 55 s on 8 vCPUs (Intel Xeon).", "NumPy and SciPy, dipolar sum over the spin density: 15 s on 8 vCPUs (Intel Xeon).", "r²SCAN single point with force-theorem magnetic anisotropy, continued from the converged state (20 atoms, 162 k-points, 1,296-point k-mesh for the non-self-consistent bands, spin-polarised): 10 min on 8 vCPUs (Intel Xeon).", "Together these used 92 vCPU-minutes."]}}